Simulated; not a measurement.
{"formula": "La2Al3", "space_group": "Cmce", "property": "optical response and colour of a metal", "method": {"name": "r²SCAN", "program": "dft", "known_error": "In our tests on 21 metals, its reflectance near 633 nm missed the measured one by 4 percentage points in the median, but by 19 to 28 in copper, TiN and AuAl₂, and in an earlier test by 38 in VN."}, "notes": ["The spectrum is that of independent particles, without local fields or spin–orbit coupling. The free electrons' damping isn't calculated, but taken as 0.1 eV. The transitions between bands are smeared by 0.1 eV, and their lifetimes, which would smooth peaks and dips, are left out.", "A reflectance is a flat surface's at normal incidence, and the colour is that of its mirror reflection in daylight. They and ε are means over polarisations. The film is free-standing and has that mean ε, and the sunlight is AM1.5G. The sphere is far smaller than the wavelength, and a value for a range is a mean over photon energy. The dip is the lowest clear local minimum from 390 to 750 nm, and its place is only rough.", "r²SCAN misplaces the f levels of La, so the transitions from or to them are unreliable.", "The lowest plasmon is taken as the first energy at which ε₁ rises through zero with an ε₂ under 2, or under 5 if that zero is sharp. The strongest peak of energy loss can lie far higher. Over 8 eV ε₁ often grazes zero, so the plasmon can be many eV wide, and another zero could have counted. Its energy hasn't been tested against measurement."], "values": {"unscreened_plasma_energy_of_free_electrons_eV": 3.35, "least_unscreened_plasma_energy_over_polarisations_eV": 2.05, "polarisation_of_plasmon_and_onset": "along a", "lowest_plasmon_eV": 12.3, "interband_onset_eV": null, "reflectance_percent": {"450 nm": 58, "550 nm": 62, "633 nm": 57, "650 nm": 57}, "permittivity_at_633_nm": {"ε1": 0.04, "ε2": 25}, "dip_in_reflectance": {"wavelength_nm": 630, "reflectance_percent": 57}, "interband_ε2": {"0.5 eV": 45, "0.75 eV": 36, "1 eV": 30, "1.25 eV": 31, "1.5 eV": 27, "2 eV": 25, "3 eV": 12, "5 eV": 8.4}, "colour_CIELAB": {"L*": 82, "a*": -3, "b*": 3, "C*": 4}, "sunlight_absorbed_by_an_opaque_piece_percent": 40, "daylight_through_a_10_nm_film_percent": 19, "width_of_hyperbolic_range_eV": 0.0, "absorption_of_a_small_sphere_in_water_um2_per_um3": {"400 to 700 nm": 16, "700 to 1350 nm": 4.7}, "mean_interband_ε2_from_800_to_2500_nm": 33}, "structure": {"cell": {"a": 5.673, "b": 11.013, "c": 8.217}, "sites": [["La", "8f", 0, 0.156, 0.4008], ["Al", "4a", 0, 0, 0], ["Al", "8e", 0.25, 0.4054, 0.25]], "relaxed_in": "r²SCAN", "starting_structure": "a calculated one from the Alexandria database"}, "ground_state": {"method": "r²SCAN", "program": "dft", "energy_above_hull_meV_per_atom": 40, "magnetic_order": "none"}, "notes_on_the_results": {"notes": ["The free electrons' plasma energy is 3.35 eV (4.5 along a, 2.1 along b and 3.0 along c). The plasmon is given for light polarised along a, where the crystal conducts best. With the transitions between bands, the lowest plasmon lies at 12.30 eV, where that polarisation's ε₁ rises through zero and ε₂, with the free electrons' part, is 0.24.", "For light polarised along a, the ε₂ of the transitions between bands is already over 1 at 0.3 eV, the lowest energy that is looked at, so no onset is given. A clear window, in which it stays under 1 just above the plasmon, is looked for only where the plasmon lies under 5 eV.", "At 633 nm, by axis, ε is −2.9 + 21i along a, 1.0 + 27i along b and 2.0 + 25i along c.", "The absorption of a small sphere of it in water has no strong, clear peak between 0.5 and 5 eV, but rises to 64 μm² per μm³ by 5 eV. The sphere's plasmon needs ε₁ near −3.5 and a small ε₂.", "From 0.35 eV to 2.06 eV, ε₁ is negative for one polarisation and positive for another. But to count as hyperbolic it has to be larger in size than ε₂ in both, and no such range is 0.05 eV wide. Within that stretch it comes nearest at 0.56 eV, where ε is −54 + 59i along a, 25 + 35i along b and −22 + 49i along c."]}, "run_times": {"this_property": ["r²SCAN single point with independent-particle optics (10 atoms, 240 k-points, 119 empty bands, k·p interpolation between the k-points): 60 min on 4 vCPUs (AMD EPYC)."]}}